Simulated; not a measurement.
{"formula": "Na2Zn2O3", "space_group": "P2_1/c", "property": "Seebeck coefficient against doping and temperature", "of": {"carriers": "holes"}, "method": {"name": "Boltzmann equation at a constant relaxation time, on HSE06's bands with spin–orbit coupling, as our own script fitted them to its levels and r²SCAN's", "program": "The DFT code and BoltzTraP2 26.3.1", "known_error": "In our only tests with gaps over 1 eV in r²SCAN, on three oxides and TiCoSb, whose gaps reach 2.2 eV, it fell short of all 14 measured coefficients, typically by a third."}, "notes": ["BoltzTraP2 interpolated the bands from 161 k-points that symmetry leaves distinct, and misses further points near the edges by about 2 meV.", "Each mass is that of one parabolic band with as many holes and the same conductivity or Seebeck coefficient.", "The values without an axis are for grains of all orientations side by side. In so low a symmetry the axes are the conductivity's principal ones, which are found anew at each doping and temperature.", "While one sign of carrier conducts, the coefficient depends on how the relaxation time changes with energy, and not on its length. The second set of values has scattering in proportion to the density of states, which in doped crystals missed measurements by more, nearly always falling short, and sometimes had the wrong sign.", "Doping only moves the Fermi level in the static crystal's bands, which is crude at 10²¹ per cm³. Phonon drag and polarons are left out, and whether the crystal can be so doped or so heated isn't calculated.", "The remaining notes are on the crystal's structure and ground state.", "A real form can lie above another if it is made at high pressure or temperature. DFT can also misrank two forms, as r²SCAN puts rutile above anatase, and hcp Co above bcc.", "The gap of an oxide of Zn, Cd, In or tetravalent Sn in r²SCAN is often half the real one."], "structure": {"cell": {"a": 5.782, "b": 5.88, "c": 5.925, "beta": 118.13}, "sites": [["Na", "4e", 0.1383, 0.1565, 0.4037], ["Zn", "4e", 0.3406, 0.6233, 0.5786], ["O", "2a", 0, 0, 0], ["O", "4e", 0.3586, 0.5886, 0.2453]], "relaxed_in": "r²SCAN", "starting_structure": "a calculated one from the Materials Project"}, "values": {"net_doping_per_cm3": [1e+18, 1e+19, 1e+20, 1e+21], "seebeck_coefficient_microvolt_per_K": {"300 K": [524, 329, 161, 78], "600 K": [664, 466, 279, 133], "900 K": [741, 543, 348, 174]}, "seebeck_coefficient_with_scattering_by_density_of_states_microvolt_per_K": {"300 K": [447, 253, 84, 26], "600 K": [558, 361, 174, 49], "900 K": [634, 436, 242, 81]}, "seebeck_coefficient_by_axis_microvolt_per_K": {"best conducting": {"300 K": [506, 311, 141, 85], "600 K": [640, 443, 258, 136], "900 K": [728, 530, 337, 172]}, "second": {"300 K": [552, 358, 189, 71], "600 K": [691, 494, 303, 129], "900 K": [752, 554, 358, 172]}, "third": {"300 K": [537, 342, 169, 75], "600 K": [669, 472, 283, 136], "900 K": [748, 550, 356, 182]}}, "conductivity_over_relaxation_time_1e18_per_ohm_m_s": {"300 K": [0.023, 0.23, 2.0, 16], "600 K": [0.018, 0.18, 1.7, 14], "900 K": [0.014, 0.14, 1.4, 12]}, "conductivity_over_relaxation_time_by_axis_1e18_per_ohm_m_s": {"best conducting": {"300 K": [0.039, 0.38, 3.1, 21], "600 K": [0.025, 0.25, 2.3, 18], "900 K": [0.018, 0.18, 1.7, 15]}, "second": {"300 K": [0.019, 0.19, 1.9, 18], "600 K": [0.019, 0.19, 1.9, 17], "900 K": [0.016, 0.16, 1.6, 14]}, "third": {"300 K": [0.011, 0.11, 1.1, 8.3], "600 K": [0.0094, 0.094, 0.91, 7.6], "900 K": [0.0076, 0.076, 0.75, 6.5]}}, "fermi_level_below_the_valence_band_top_eV": {"300 K": [-0.09, -0.03, 0.05, 0.18], "600 K": [-0.26, -0.14, -0.01, 0.16], "900 K": [-0.46, -0.28, -0.1, 0.11]}, "conductivity_mass_in_electron_masses": {"300 K": [1.2, 1.2, 1.4, 1.8], "600 K": [1.6, 1.6, 1.7, 2.0], "900 K": [2.0, 2.0, 2.1, 2.4]}, "seebeck_mass_in_electron_masses": {"300 K": [1.3, 1.3, 1.5, 2.7], "600 K": [1.9, 1.9, 2.0, 2.6], "900 K": [2.3, 2.3, 2.3, 2.5]}, "highest_power_factor_over_relaxation_time_1e10_W_per_m_K2_s": {"300 K": 9.4, "600 K": 25, "900 K": 36}, "doping_at_that_power_factor_per_cm3": {"300 K": 1e+21, "600 K": 1e+21, "900 K": 1e+21}, "seebeck_coefficient_at_that_power_factor_microvolt_per_K": {"300 K": 78, "600 K": 133, "900 K": 174}, "with_a_coefficient_of_at_least_100_microvolt_per_K": {"highest_power_factor_over_relaxation_time_1e10_W_per_m_K2_s": {"300 K": 7.9}, "doping_at_that_power_factor_per_cm3": {"300 K": 5e+20}, "seebeck_coefficient_at_that_power_factor_microvolt_per_K": {"300 K": 101}}, "gap_of_these_bands_eV": 2.72}, "ground_state": {"method": "r²SCAN", "program": "dft", "energy_above_hull_meV_per_atom": 6, "magnetic_order": "none"}, "notes_on_the_results": {"notes": ["The bands are r²SCAN's, corrected by a fit to HSE06's own levels at 40 k-points. Near the edges the fit misses a point that is left out of it by about 3 meV, on average.", "The bands have a gap of 2.72 eV, against a gap of 1.57 eV in r²SCAN with spin–orbit coupling.", "Within 0.3 eV of their top, the valence bands have maxima at Γ (one valley) and at Γ (one valley, 0.12 eV lower).", "The highest power factor is sought among the dopings of 10¹⁷ to 10²¹ per cm³ that give the coefficient the carriers' own sign, and leave the Fermi level within 0.5 eV of the gap. At 300, 600 and 900 K it is still rising at one of those limits. At 300 K its coefficient is under 100 μV/K in size, so the carriers' own conduction of heat would leave a poor thermoelectric.", "The remaining notes are on the crystal's structure and ground state.", "The crystal lies 6 meV per atom above another structure of this formula, one from the Materials Project in space group P4_32_12."]}, "run_times": {"this_property": ["r²SCAN+SOC single point with band energies, 5 runs (14 atoms, 60 k-points): from 10 s (bands at 10 k-points) to 56 s (bands at 42 k-points) on 16 vCPUs (Intel Xeon), summing to 2.1 min.", "Gaussian-process model of a hybrid's correction to the bands, 3 runs: 1 to 2 s each on 4 vCPUs (AMD EPYC), summing to 5 s.", "HSE06+SOC single point with band energies, 2 runs (14 atoms, 3×3×3 k-mesh, light settings): 90 s (bands at 12 k-points) and 3.3 min (bands at 18 k-points) on 16 vCPUs (Intel Xeon).", "BoltzTraP2, band interpolation and Boltzmann transport (14 atoms, 8 bands, 161 irreducible k-points): 7 s on 4 vCPUs (AMD EPYC).", "BoltzTraP2, band interpolation and search for valleys (14 atoms, 8 bands, 161 irreducible k-points): 4 s on 4 vCPUs (AMD EPYC).", "Together these used 1.9 vCPU-hours."]}}